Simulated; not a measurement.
{"formula": "CsSnBi", "space_group": "P6_3mc", "property": "relaxed structure and formation energy", "method": {"name": "r²SCAN+rVV10", "program": "dft", "known_error": "On compounds with a large volume per atom in our tests, it missed measured formation enthalpies by 0.06 eV per atom and volumes by 1.7% on average. Its competing phases and elements may have used any of our builds. Put on one zero, their energies agreed within 0.13 meV per atom in nine of ten, but about one magnetic run in fifty ended in another state."}, "notes": ["A learned potential took the relaxation's first steps, and DFT finished it. No distortion of lower symmetry was looked for, except any that an order of spins or orbitals brings, so the crystal may be unstable against one.", "The values with spin–orbit coupling rest on a further run, with no atom moved. All the others leave it out.", "The hull is built from a list of measured and predicted phases of these elements, in the same method. Most of those were relaxed by a learned potential and then loosely by DFT, which in a few left the potential's cell as it was.", "Without spin–orbit coupling, which lowers free atoms of Tl, Pb, Bi and Po, the cohesive energy is too high.", "The formation energy is relative to bcc Cs, grey Sn and rhombohedral Bi.", "Its two gaps alone don't show whether spin–orbit coupling has inverted the bands.", "Without spin–orbit coupling, the gap in r²SCAN+rVV10 of a compound of Pb, Bi or Po can be far wider than the real one, as it is in PbTe and Bi₂Te₃."], "caution": "Some of these results are doubtful; see the notes after them.", "structure": {"cell": {"a": 4.575, "c": 14.146}, "sites": [["Cs", "2b", "1/3", "2/3", 0], ["Sn", "2a", 0, 0, 0.2024], ["Bi", "2b", "1/3", "2/3", 0.3035]], "relaxed_in": "r²SCAN+rVV10", "before_relaxation": {"source": "a calculated one from the Alexandria database", "space_group": "P6_3mc", "cell": {"a": 4.669, "c": 14.319}, "sites": [["Cs", "2b", "1/3", "2/3", 0], ["Sn", "2a", 0, 0, 0.2027], ["Bi", "2b", "1/3", "2/3", 0.3034]]}}, "values": {"formation_energy_eV_per_atom": -0.381, "energy_above_hull_meV_per_atom": 12, "cohesive_energy_eV_per_atom": 2.64, "band_gap_eV": 0.21, "gap_is_direct": false, "least_direct_gap_eV": 0.27, "density_g_per_cm3": 5.96, "volume_Å3_per_atom": 42.74, "magnetic_order": "none", "formation_energy_with_spin_orbit_eV_per_atom": -0.371, "band_gap_with_spin_orbit_eV": 0.15, "least_direct_gap_with_spin_orbit_eV": 0.18, "dimensions_of_bonding": 3, "is_polar": true, "nearest_neighbours_Å": {"Sn–Bi": 3.0, "Cs–Bi": 3.83}, "neighbours": {"Cs": "4 Bi (3 at 3.83 and 1 at 4.29 Å), 3 Sn at 3.90 Å and 6 Cs at 4.58 Å", "Sn": "3 Bi at 3.00 Å and 3 Cs at 3.90 Å", "Bi": "3 Sn at 3.00 Å and 3 Cs at 3.83 Å [1 more Cs at 4.29 Å]"}, "lowest_mixture_of_other_formulas": [{"formula": "CsBi", "space_group": "P2_1/c", "share_of_atoms": 0.435, "formation_energy_eV_per_atom": -0.541, "structure_is_from": "the Materials Project"}, {"formula": "Cs4Sn23", "space_group": "Pm-3n", "share_of_atoms": 0.391, "formation_energy_eV_per_atom": -0.206, "structure_is_from": "the Materials Project"}, {"formula": "CsBi2", "space_group": "Fd-3m", "share_of_atoms": 0.174, "formation_energy_eV_per_atom": -0.383, "structure_is_from": "the Materials Project"}], "energy_above_that_mixture_meV_per_atom": 2}, "notes_on_the_results": {"notes": ["With a gap as narrow as this crystal's, r²SCAN+rVV10 can put the wrong valley lowest, as it does in Ge.", "The crystal lies 12 meV per atom above another structure of this formula, one from our own calculations in space group Imm2. That structure has a formation energy of −0.393 eV per atom and 41.7 Å³ per atom, and is listed with 6 atoms in its primitive cell. On its own mesh of k-points, that structure's gap is 0.7 eV in r²SCAN+rVV10 (a full calculation, which looks between those k-points, may find it up to 1 eV narrower, or closed).", "The relaxed crystal is itself among the listed phases, one from Alexandria.", "No moments survive from a start with parallel spins.", "The band gap is indirect, from a point near k = (0.05, 0.03, 0) to Γ. At their nearest, the two edges' k-points lie 0.10 Å⁻¹ apart. The least direct gap lies at a point near k = (0.04, 0.01, 0). Here k is in the reciprocal axes of the conventional cell."]}, "run_times": {"relaxation_and_ground_state": ["The learned potential PET-MAD, first guess at the structure, which DFT may not use (6 atoms): 12 s on 4 vCPUs (AMD EPYC).", "r²SCAN+rVV10 single point, 2 runs (6 atoms): 5 s (72 k-points) and 13 s (50 k-points, spin-polarised) on 4 vCPUs (Intel Xeon 6975P-C).", "r²SCAN+rVV10 relaxation, 2 runs (6 atoms): 24 s (98 k-points, 6 steps) and 35 s (192 k-points, 7 steps) on 4 vCPUs (Intel Xeon).", "r²SCAN+rVV10 single point with band energies, 6 runs (6 atoms, 147 k-points): from 10 s (bands at 14 k-points) to 49 s (bands at 58 k-points) on 4 vCPUs, summing to 1.9 min.", "r²SCAN+rVV10+SOC single point with band energies, 2 runs (6 atoms, 72 k-points): 20 s (with a search for the band edges over many further k-points) and 23 s (bands at 11 k-points) on 4 vCPUs.", "Together these used 16 vCPU-minutes."]}}